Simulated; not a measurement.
{"formula": "Ba3ReN4", "space_group": "Pmn2_1", "property": "relaxed structure and formation energy", "method": {"name": "r²SCAN", "program": "dft", "known_error": "On compounds other than oxides and halides in our tests, it missed measured formation enthalpies by 0.06 eV per atom and volumes by 1.6% on average. Its competing phases and elements may have used any of our builds. Put on one zero, their energies agreed within 0.13 meV per atom in nine of ten, but about one magnetic run in fifty ended in another state."}, "notes": ["A learned potential took the relaxation's first steps, and DFT finished it. No distortion of lower symmetry was looked for, except any that an order of spins or orbitals brings, so the crystal may be unstable against one.", "The values with spin–orbit coupling rest on a further run, with no atom moved and the spins started along c. All the others leave it out.", "In our tests the cohesive energies of 22 transition metals missed by 0.4 eV per atom on average, and a compound carries its elements' errors in proportion.", "A label such as Ba1 counts that element's sites, in the structure's order.", "The formation energy is relative to bcc Ba, hcp Re and N₂ molecules.", "r²SCAN can choose the wrong magnetic order, or give one to a crystal that really has none."], "values": {"formation_energy_eV_per_atom": -0.875, "energy_above_hull_meV_per_atom": 99, "cohesive_energy_eV_per_atom": 4.98, "band_gap_eV": 0.16, "gap_is_direct": false, "least_direct_gap_eV": 0.28, "density_g_per_cm3": 6.0, "volume_Å3_per_atom": 22.64, "magnetic_order": "antiferromagnetic", "kind_of_order_is_decided_in_this_method": true, "net_moment_μB_per_formula_unit": 0.0, "formation_energy_with_spin_orbit_eV_per_atom": -0.866, "band_gap_with_spin_orbit_eV": 0.15, "dimensions_of_bonding": 3, "is_polar": true, "nearest_neighbours_Å": {"Re–N": 1.82, "Ba–N": 2.54}, "neighbours": {"Ba1": "5 N at 2.54 to 3.08 Å [distorted BaN₅ trigonal bipyramid]", "Ba2": "5 N (4 at 2.55 to 2.89 and 1 at 3.31 Å)", "Re": "4 N (1 at 1.82, 2 at 1.83 and 1 at 1.84 Å) [ReN₄ tetrahedron, angles 105 to 113°]", "N1": "1 Re at 1.84 Å and 4 Ba (1 at 2.84, 2 at 2.87 and 1 at 3.08 Å)", "N2": "1 Re at 1.82 Å and 3 Ba (1 at 2.54 and 2 at 2.55 Å)", "N3": "1 Re at 1.83 Å and 4 Ba (3 at 2.76 to 2.89 and 1 at 3.31 Å)"}, "shortest_distances_of_other_pairs_Å": {"Ba–Re": 3.52, "Ba–Ba": 3.76}, "lowest_mixture_of_other_formulas": [{"formula": "Ba2ReN3", "space_group": "P-1", "share_of_atoms": 0.562, "formation_energy_eV_per_atom": -0.871, "structure_is_by_analogy": true}, {"formula": "Ba5ReN5", "space_group": "C2/m", "share_of_atoms": 0.344, "formation_energy_eV_per_atom": -0.893, "structure_is_by_analogy": true}, {"formula": "BaN2", "space_group": "C2/c", "share_of_atoms": 0.094, "formation_energy_eV_per_atom": -0.68, "structure_is_from": "the Materials Project"}], "energy_above_that_mixture_meV_per_atom": -14}, "structure": {"cell": {"a": 8.146, "b": 7.58, "c": 5.868}, "sites": [["Ba", "2a", 0, 0.1242, 0], ["Ba", "4b", 0.242, 0.345, 0.4877], ["Re", "2a", 0, 0.8302, 0.5357], ["N", "2a", 0, 0.069, 0.4792], ["N", "2a", 0, 0.8113, 0.8446], ["N", "4b", 0.1869, 0.7204, 0.4389]], "relaxed_in": "r²SCAN", "before_relaxation": {"source": "a calculated one from the Alexandria database", "space_group": "Pmn2_1", "cell": {"a": 8.195, "b": 7.531, "c": 6.057}, "sites": [["Ba", "2a", 0, 0.1255, 0], ["Ba", "4b", 0.2424, 0.3443, 0.4931], ["Re", "2a", 0, 0.8302, 0.5337], ["N", "2a", 0, 0.0732, 0.4764], ["N", "2a", 0, 0.8098, 0.8371], ["N", "4b", 0.1877, 0.719, 0.4353]]}}, "notes_on_the_results": {"notes": ["The hull is built from a list of measured and predicted phases of these elements, in the same method. Most of those were relaxed by a learned potential and then loosely by DFT, which in a few left the potential's cell as it was. Unlike the crystal, the competing phases and elements weren't searched for opposed orders of spins that no one atom holds, which could lower some of them.", "Through its 5 N, each Ba shares edges with 4 Ba and 1 Re, and corners with 6 Ba (Ba–N–Ba 87 to 164°) and 3 Re. Through its 4 N, Re shares edges with 3 Ba, and corners with 9 Ba.", "The crystal lies 99 meV per atom above another structure of this formula, one built by analogy with a form of Ba₃WN₄, in space group Pbca. That structure has a formation energy of −0.973 eV per atom and 22.1 Å³ per atom, and is listed with 64 atoms in its primitive cell. On its own mesh of k-points, that structure's gap is zero in r²SCAN.", "Each spin is spread over several atoms or lies between them. The spin density's absolute value adds up to 0.83 μB per formula unit, and the moments within atomic spheres, without their signs, to 0.04. The state that counts as parallel spins has a net moment of 1.00 μB per formula unit.", "The band gap is indirect, from the zone-boundary point k = (0.5, 0.5, 0) to the zone-boundary point k = (0, 0.5, 0). The least direct gap lies at the zone-boundary point k = (0, 0.5, 0). Here k is in the reciprocal axes of the conventional cell.", "Spin–orbit coupling changes the gap by at most a third, and on average narrows the direct gaps by under a third of the least one, so the bands are taken not to be inverted by it."]}, "run_times": {"relaxation_and_ground_state": ["The learned potential PET-MAD, first guess at the structure, which DFT may not use (16 atoms): 14 s on 4 vCPUs (AMD EPYC).", "r²SCAN single point, 12 runs: from 10 s (16 atoms, 96 k-points, light settings) to 2.0 min (16 atoms, 240 k-points, spin-polarised) on 4 vCPUs, summing to 9.7 min.", "r²SCAN relaxation (16 atoms, 120 k-points, spin-polarised, 8 steps): 27 s on 16 vCPUs (AMD EPYC).", "r²SCAN relaxation (16 atoms, 120 k-points, 6 steps): 35 s on 4 vCPUs (AMD EPYC).", "r²SCAN single point, 29 runs (spin-polarised): from 20 s (16 atoms, 48 k-points, light settings) to 7.1 min (32 atoms, 120 k-points) on 4 vCPUs (Intel Xeon), summing to 53 min.", "r²SCAN single point (32 atoms, 120 k-points, spin-polarised): 3.6 min on 16 vCPUs (Intel Xeon).", "r²SCAN relaxation (16 atoms, 240 k-points, spin-polarised, 5 steps): 3.4 min on 16 vCPUs (Intel Xeon).", "r²SCAN single point with band energies (16 atoms, 240 k-points, bands at 132 k-points, spin-polarised): 89 s on 16 vCPUs (Intel Xeon).", "r²SCAN single point with band energies, 2 runs (16 atoms, spin-polarised): 2.0 min (54 k-points, bands at 12 k-points) and 3.9 min (240 k-points, bands at 10 k-points) on 4 vCPUs (Intel Xeon).", "r²SCAN+SOC single point with band energies (16 atoms, 54 k-points, bands at 12 k-points): 14 min on 4 vCPUs (Intel Xeon).", "r²SCAN+SOC single point with band energies (16 atoms, 54 k-points, with a search for the band edges over many further k-points): 11 min on 16 vCPUs (Intel Xeon).", "Together these used 11 vCPU-hours."]}}